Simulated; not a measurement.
{"formula": "RaSrAmSbO6", "space_group": "P-1", "property": "Mössbauer parameters", "of": {"nucleus": "121Sb"}, "method": {"name": "r²SCAN", "program": "dft", "known_error": "In our tests its isomer shifts missed 16 measured ones by 0.5 mm/s on average, and its quadrupole couplings missed 83 measured ones of various elements, three of them Sb's, by 10% in the median."}, "notes": ["The parameters are for atoms at rest. Velocities are for the γ ray of 37.13 keV. The coupling is eQVzz, for the ground level's tabulated quadrupole moment Q of −543 mb (Stone, IAEA, INDC(NDS)-0833, 2021). A site's number counts its element's sites in the structure's order.", "The hyperfine field rests on the calculated magnetic order, leaves out its orbital and dipolar parts, and isn't given as a value. At Sb in Pd₂MnSb it was 15% too large (Phys. Rev. C 13, OSTI 7362589).", "The isomer shift is against InSb, from the density at the nucleus by a straight line that is fitted to the measured shifts of 16 sites. In our tests that line put InSb itself at +0.47 mm/s, and not at zero. How well it ranks similar crystals hasn't been tested.", "Spin–orbit coupling is left out, which can move the gradients at and beside Am and Sb. In our tests it moved some heavy elements' by next to nothing, and Bi's in Bi₂Se₃ by over half.", "The gradients are those of the magnetic state, whose order, uneven filling of the orbitals or slight distortion can give a site a gradient or an asymmetry that the structure's symmetry forbids.", "Where the asymmetry is near 1, the signs and Vzz's axis say little.", "The remaining notes are on the crystal's structure and ground state.", "Nearly all the compounds of Am and Ra from which the hull is built are copies of like elements' compounds, so a missing competing phase is likelier than usual.", "A partly filled 5f shell has several states in r²SCAN, and a calculation can end in one that is up to 0.1 eV per atom above the lowest, with another gap and another ranking of the magnetic orders. In our tests against measurement, r²SCAN bound trivalent americium too weakly, by about 0.8 eV for each Am atom, and tetravalent by 0.4. So it can make americium divalent where it really isn't.", "The ground state's moments on americium are the spins alone, without the orbital moments that spin–orbit coupling brings. In trivalent americium, the usual kind, the orbital moment cancels the spin, so americium may really have no moment.", "r²SCAN puts the filled 5f levels of americium too high and the empty ones too low, so the real gap may be much wider than r²SCAN's, as it was by 1.5 to 2 eV in our tests of three dioxides.", "The ground state's two gaps alone don't show whether spin–orbit coupling has inverted the bands.", "With spin–orbit coupling a gap in r²SCAN is usually too narrow, unless the bands are inverted, so it needn't be nearer the real one than the gap without.", "r²SCAN can choose the wrong magnetic order, or give one to a crystal that really has none."], "structure": {"cell": {"a": 6.059, "b": 6.036, "c": 8.487, "alpha": 90.25, "beta": 90.49, "gamma": 89.99}, "sites": [["Ra", "2i", 0.0029, 0.5083, 0.7492], ["Sr", "2i", 0.4985, 0.0197, 0.7517], ["Am", "1a", 0, 0, 0], ["Am", "1h", 0.5, 0.5, 0.5], ["Sb", "1b", 0, 0, 0.5], ["Sb", "1e", 0.5, 0.5, 0], ["O", "2i", 0.0686, -0.0129, 0.2685], ["O", "2i", 0.2232, 0.2416, 0.5242], ["O", "2i", 0.2478, 0.2875, 0.9895], ["O", "2i", 0.2459, 0.7854, 0.5403], ["O", "2i", 0.3008, 0.7606, 0.9587], ["O", "2i", 0.4595, 0.5456, 0.2316]], "relaxed_in": "r²SCAN", "starting_structure": "a guess, made by putting other elements into another crystal's structure, with its cell estimated from like compounds, by learned potentials and a fit to DFT's volumes"}, "values": {"sites": {"Sb1": {"isomer_shift_mm_per_s": 7.68, "quadrupole_coupling_mm_per_s": 0.83, "Vzz_1e21_V_per_m2": -1.89, "asymmetry": 0.9, "Vzz_axis": "at 29° to its shortest bond (to O)", "contact_hyperfine_field_T": null}, "Sb2": {"isomer_shift_mm_per_s": 7.73, "quadrupole_coupling_mm_per_s": 0.74, "Vzz_1e21_V_per_m2": -1.69, "asymmetry": 0.19, "Vzz_axis": "at 30° to its shortest bond (to O)", "contact_hyperfine_field_T": null}}, "mean_isomer_shift_mm_per_s": 7.7}, "ground_state": {"method": "r²SCAN", "program": "dft", "energy_above_hull_meV_per_atom": 28, "magnetic_order": "ferromagnetic"}, "notes_on_the_results": {"notes": ["At Sb1 the calculation gives a contact hyperfine field of +37.6 T, counted as positive along the crystal's net spin moment.", "At Sb2 the calculation gives a contact hyperfine field of +36.4 T, counted as positive along the crystal's net spin moment.", "By Löwdin's projections, Sb1's valence shell holds 0.96 s and 1.79 p electrons, of which the p orbital along the axis of Vzz holds 0.59 electrons, and the two across it 0.60 each on average; Sb2's valence shell holds 0.96 s and 1.79 p electrons, of which the p orbital along the axis of Vzz holds 0.60 electrons, and the two across it 0.60 each on average. These counts move charge from anions to cations, so they compare only between sites with like neighbours, and to about 0.03 electron. In our tests an imbalance of under 0.2 electron followed the gradient poorly. In a few test crystals an s electron was worth about −19 mm/s of shift, and a p electron +1."]}, "run_times": {"this_property": ["r²SCAN single point with electric field gradients (20 atoms, 144 k-points, spin-polarised): 3.0 min on 16 vCPUs (Intel Xeon).", "r²SCAN single point (20 atoms, 144 k-points, spin-polarised): 3.1 min on 16 vCPUs (Intel Xeon).", "Together these used 98 vCPU-minutes."]}}